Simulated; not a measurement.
{"formula": "CaHfNi10", "space_group": "Pmmm", "property": "magnetocrystalline anisotropy and orbital moments", "method": {"name": "r²SCAN with spin–orbit coupling, in the projected form, by second variation, summed by tetrahedra, without the spins' canting", "program": "dft", "known_error": "On 20 ferromagnetic metals in our tests, given their measured structures and orders, it had the measured easy direction for 16 and the anisotropy constant within a factor of two for 10, but another order can reverse its sign. r²SCAN has no unique form for spins that can tilt. On 60 random magnets with small cells, in the DFT code but with smearing, older PAW data and coarser k-meshes, the spin–orbit part in its multicollinear form, which we trust less, differed from the projected form's by a median of 21%, and had the other sign for 6."}, "notes": ["The anisotropy field is 2K/M, the magnetic hardness is √(K/μ₀M²), and the bound on the energy product is for a coercivity as large as that field.", "With so heavy an element, second variation can be a third off a self-consistent result.", "The anisotropy is for 0 K, and includes the dipolar energy. We haven't tested the orbital moments against measurements.", "An element's sites are numbered as they come in the structure.", "The remaining notes are on the crystal's structure and ground state.", "r²SCAN can give a metal moments that are too large, or that the real one lacks, and can choose the wrong order."], "structure": {"cell": {"a": 3.903, "b": 4.776, "c": 8.275}, "sites": [["Ca", "1a", 0, 0, 0], ["Hf", "1g", 0, 0.5, 0.5], ["Ni", "1d", 0.5, 0, 0.5], ["Ni", "1f", 0.5, 0.5, 0], ["Ni", "2q", 0, 0, 0.341], ["Ni", "2r", 0, 0.5, 0.1775], ["Ni", "4v", 0.5, 0.2564, 0.2598]], "relaxed_in": "r²SCAN", "starting_structure": "a calculated one from the Alexandria database"}, "values": {"anisotropy_constant_MJ_per_m3": 0.42, "anisotropy_energy_meV_per_magnetic_atom": 0.04, "easy_axis": "a", "hard_axis": "c", "direction_is_clear_of_the_k_point_error": true, "anisotropy_field_T": 3.7, "magnetic_hardness_parameter": 2.55, "bound_on_the_energy_product_kJ_per_m3": 16, "spin_magnetisation_T": 0.28, "orbital_moments_μB": {"spins along a": {"Hf": -0.011, "Ni1": 0.033, "Ni2": 0.047, "Ni3": 0.021, "Ni4": 0.026, "Ni5": 0.037}, "spins along b": {"Hf": -0.013, "Ni1": 0.027, "Ni2": 0.04, "Ni3": 0.028, "Ni4": 0.029, "Ni5": 0.035}}}, "ground_state": {"method": "r²SCAN", "program": "dft", "energy_above_hull_meV_per_atom": 33, "magnetic_order": "ferromagnetic"}, "notes_on_the_results": {"notes": ["Spin–orbit coupling is added to the collinear state by second variation. In r²SCAN the spin moments within atomic spheres are Ca −0.04, Hf −0.10, Ni1 0.49, Ni2 0.54, Ni3 0.36, Ni4 0.43, Ni5 0.50 μB.", "The easiest direction is a. Spins along b cost 0.040 meV per magnetic atom more, and along c, the hardest, 0.043. The barrier between the first two is K = 0.42 MJ/m³, to within about 0.04 from the k-points and how they are summed.", "In meV per magnetic atom, the energy along b less that along a is made of +0.0389 from spin–orbit coupling in second variation with smearing, +0.0008 from removing the smearing and +0.0007 from the dipolar fields between the atoms (without a sample's shape). Half the change in each element's spin–orbit energy is Ca +0.0001, Hf −0.0027, Ni +0.0404. That splits what two elements cause together equally between them, and would add up to the first part if second order were exact.", "Orbital moments are means over a site's atoms, projected on orthogonalised (Löwdin) atomic orbitals, in second variation, and positive where parallel to the atom's spin.", "The dipolar part is summed over the spin density of the run without spin–orbit coupling. It leaves out each atom's field on itself, taking an atom to be all the points that lie nearest to it. With touching spheres as the atoms, it would be +0.0008 meV per magnetic atom, in place of +0.0007.", "In its projected form, r²SCAN sees the spin density only along the direction that is being tested, so a tilt of the spins away from that direction has no exchange field. Symmetry lets the spins cant when they lie along some of these directions. The projected form leaves out the energy of that canting, which can exceed the whole anisotropy, and reverse its sign.", "The finest k-mesh has 2,048 points. The directions' energies are summed on it by tetrahedra, which have no smearing but converge more slowly with the k-mesh. The density, the spin and orbital moments and the elements' shares have a Gaussian smearing of 0.1 eV. The PAW data and the cutoff, of 528 eV, are the defaults of the DFT code."]}, "run_times": {"this_property": ["r²SCAN single point (12 atoms, 256 k-points, spin-polarised): 16 s on 8 vCPUs (Intel Xeon).", "NumPy and SciPy, dipolar sum over the spin density: 3 s on 8 vCPUs (Intel Xeon).", "r²SCAN single point with force-theorem magnetic anisotropy, continued from the converged state (12 atoms, 256 k-points, 2,048-point k-mesh for the non-self-consistent bands, spin-polarised): 3.0 min on 8 vCPUs (Intel Xeon).", "Together these used 27 vCPU-minutes."]}}